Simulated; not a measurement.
{"formula": "TlCu2TaS4", "space_group": "Ama2", "property": "band gap", "method": {"name": "HSE06, without phonons or spin–orbit coupling, but for the values that name the coupling", "program": "dft", "known_error": "In our tests on 56 compounds of Tl, Pb or Bi, HSE06 without spin–orbit coupling missed the measured gap by 0.5 eV on average, and was usually too wide."}, "notes": ["HSE06's band edges were sought on its k-mesh, at points where the ground state's bands lie at or near their edges, and where its own levels pointed to a narrower gap. So a place that symmetry doesn't fix is usually taken from those bands, and is only rough.", "The change that spin–orbit coupling makes to the gap is from HSE06 made self-consistent with it.", "In our tests on 16 gaps under 4 eV, HSE06 with the coupling was 0.2 eV narrower than measured on average, and it can be 1 eV narrower in an ionic crystal.", "Coordinates of k are in the reciprocal axes of the conventional cell."], "structure": {"cell": {"a": 7.418, "b": 18.394, "c": 5.521}, "sites": [["Tl", "4b", 0.25, 0.1815, 0], ["Cu", "4a", 0, 0, 0.2265], ["Cu", "4b", 0.25, 0.394, 0.2084], ["Ta", "4b", 0.25, 0.3885, 0.7079], ["S", "4b", 0.25, 0.2909, 0.4539], ["S", "4b", 0.25, 0.493, 0.4715], ["S", "8c", 0, 0.106, 0.4525]], "relaxed_in": "r²SCAN", "starting_structure": "a measured one from the Crystallography Open Database"}, "values": {"band_gap_eV": 2.75, "gap_type": "indirect", "valence_top_at": "zone-boundary point k = (0, 1, 0)", "conduction_bottom_at": "zone-boundary point k = (0, 0.5, 0.5)", "least_direct_gap_eV": 2.78, "least_direct_gap_at": "near k = (0, 0.7, 0)", "band_gap_with_spin_orbit_eV": 2.46, "gap_type_with_spin_orbit": "indirect, but nearly direct", "least_direct_gap_with_spin_orbit_eV": 2.48}, "ground_state": {"method": "r²SCAN", "program": "dft", "energy_above_hull_meV_per_atom": 0, "band_gap_eV": 1.99, "band_gap_with_spin_orbit_eV": 1.72, "magnetic_order": "none"}, "run_times": {"this_property": ["HSE06 single point with band energies, 2 runs (16 atoms, bands at 4 k-points): 36 s (15 k-points) and 56 s (36 k-points) on 16 vCPUs (AMD EPYC).", "HSE06+SOC single point with band energies (16 atoms, 15 k-points, bands at 4 k-points): 3.0 min on 32 vCPUs (AMD EPYC).", "Together these used 2.0 vCPU-hours."]}}